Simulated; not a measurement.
{"formula": "La2Ni3IrGe4", "space_group": "P-4m2", "property": "magnetocrystalline anisotropy and orbital moments", "method": {"name": "r²SCAN with spin–orbit coupling, in the projected form, by second variation, summed by tetrahedra", "program": "dft", "known_error": "On 20 ferromagnetic metals in our tests, given their measured structures and orders, it had the measured easy direction for 16 and the anisotropy constant within a factor of two for 10, but another order can reverse its sign. r²SCAN has no unique form for spins that can tilt. On 60 random magnets with small cells, in the DFT code but with smearing, older PAW data and coarser k-meshes, the spin–orbit part in its multicollinear form, which we trust less, differed from the projected form's by a median of 21%, and had the other sign for 6. In the projected form, second variation came within 10% of self-consistent runs for 56 of the 58 of those that had both."}, "notes": ["With so heavy an element, second variation can be a third off a self-consistent result.", "The anisotropy is for 0 K, and includes the dipolar energy. We haven't tested the orbital moments against measurements.", "An element's sites are numbered as they come in the structure.", "The remaining notes are on the crystal's structure and ground state.", "r²SCAN can give a metal moments that are too large, or that the real one lacks, and can choose the wrong order."], "caution": "The crystal's structure or ground state is in some doubt; see the notes after the results.", "structure": {"cell": {"a": 4.183, "c": 9.956}, "sites": [["La", "2g", 0, 0.5, 0.257], ["Ni", "1a", 0, 0, 0], ["Ni", "2g", 0, 0.5, 0.6211], ["Ir", "1b", 0.5, 0.5, 0], ["Ge", "1c", 0.5, 0.5, 0.5], ["Ge", "1d", 0, 0, 0.5], ["Ge", "2g", 0, 0.5, 0.8664]], "relaxed_in": "r²SCAN", "starting_structure": "a calculated one from the Alexandria database"}, "values": {"anisotropy_constant_MJ_per_m3": -0.45, "anisotropy_energy_meV_per_magnetic_atom": -0.49, "easy_plane_at_right_angles_to": "c", "direction_is_clear_of_the_k_point_error": true, "orbital_moments_μB": {"spins along c": {"Ni1": 0.017, "Ir": 0.027}, "spins along a": {"Ni1": 0.011, "Ir": 0.01}}}, "ground_state": {"method": "r²SCAN", "program": "dft", "energy_above_hull_meV_per_atom": 15, "magnetic_order": "ferromagnetic", "kind_of_order_is_decided_in_this_method": false}, "notes_on_the_results": {"notes": ["Spin–orbit coupling is added to the collinear state by second variation. In r²SCAN the spin moments within atomic spheres are Ni1 0.45, Ir 0.15 μB.", "The spins lie in the plane at right angles to c. Along c they cost 0.49 meV per magnetic atom more, so K = −0.45 MJ/m³, to within about 0.12 from the k-points and how they are summed.", "In meV per magnetic atom, the energy along a less that along c is made of −0.43 from spin–orbit coupling in second variation with smearing, −0.06 from removing the smearing and +0.00 from the dipolar fields between the atoms (without a sample's shape). Half the change in each element's spin–orbit energy is La −0.05, Ni −0.08, Ir −0.29, Ge +0.02. That splits what two elements cause together equally between them, and would add up to the first part if second order were exact.", "Orbital moments are means over a site's atoms, projected on orthogonalised (Löwdin) atomic orbitals, in second variation, and positive where parallel to the atom's spin.", "The dipolar part is summed over the spin density of the run without spin–orbit coupling. It leaves out each atom's field on itself, taking an atom to be all the points that lie nearest to it.", "In its projected form, r²SCAN sees the spin density only along the direction that is being tested, so a tilt of the spins away from that direction has no exchange field.", "The finest k-mesh has 8,748 points. The directions' energies are summed on it by tetrahedra, which have no smearing but converge more slowly with the k-mesh. The density, the spin and orbital moments and the elements' shares have a Gaussian smearing of 0.1 eV. The PAW data and the cutoff, of 627 eV, are the defaults of the DFT code.", "The remaining notes are on the crystal's structure and ground state.", "The magnetic order is undecided, since the lowest states are too close to rank with confidence."]}, "run_times": {"this_property": ["r²SCAN single point (10 atoms, 324 k-points, spin-polarised): 48 s on 8 vCPUs (Intel Xeon).", "NumPy and SciPy, dipolar sum over the spin density: 7 s on 8 vCPUs (Intel Xeon).", "r²SCAN single point with force-theorem magnetic anisotropy, continued from the converged state, 2 runs (10 atoms, 324 k-points, spin-polarised): 10 min (2,592-point k-mesh for the non-self-consistent bands) and 16 min (8,748-point k-mesh for the non-self-consistent bands) on 8 vCPUs (Intel Xeon).", "Together these used 3.6 vCPU-hours."]}}